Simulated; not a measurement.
{"formula": "Sr4GeAs4", "space_group": "P4_2/nmc", "property": "band gap under pressure", "method": {"name": "r²SCAN+rVV10, from cells of slightly less and more volume with the shape and atoms relaxed, at 0 K", "program": "dft", "known_error": "In our tests of r²SCAN on nine mostly stiff crystals without moments, the gap's dE/d ln V was on average 1.0 eV from the measured one and its dE/dP 7 meV per GPa, though a soft crystal's error per GPa can be many times that."}, "caution": "The crystal's structure or ground state is in some doubt; see the notes after the results.", "structure": {"origin_choice": 2, "cell": {"a": 8.935, "c": 6.543}, "sites": [["Sr", "8g", 0.25, 0.017, 0.5634], ["Ge", "2a", 0.75, 0.25, 0.75], ["As", "8g", 0.25, 0.5196, 0.043]], "relaxed_in": "r²SCAN+rVV10", "starting_structure": "a calculated one from the Alexandria database"}, "values": {"gap_slope_with_pressure_meV_per_GPa": -28.9, "gap_slope_with_log_volume_eV": 1.35, "least_direct_gap_slope_with_log_volume_eV": 1.35, "hydrostatic_bulk_modulus_GPa": 46.5}, "ground_state": {"method": "r²SCAN+rVV10", "program": "dft", "energy_above_hull_meV_per_atom": 30, "band_gap_eV": 0.33, "magnetic_order": "none"}, "notes_on_the_results": {"notes": ["With 1% less and more volume (steps of 0.01 in ln V), and the shape and atoms relaxed, the pressure changes by +0.48 and −0.46 GPa, which is a bulk modulus of 46.5 GPa. Each 1% of volume changes a by 0.31% and c by 0.38%.", "The r²SCAN+rVV10 gap changes by −14 meV when squeezed and by +13 meV when stretched, so dE/d ln V is 1.35 eV and dE/dP is −28.9 meV per GPa.", "The gap stays direct, so the least direct gap has nearly the same slope.", "The remaining notes are on the crystal's structure and ground state.", "The crystal lies 30 meV per atom above another structure of this formula, one from the Materials Project in space group P-43n.", "In r²SCAN+rVV10, a gap as narrow as this crystal's is often half the real one, or less."]}, "run_times": {"this_property": ["r²SCAN+rVV10 relaxation in a fixed cell, 5 runs (18 atoms, 72 k-points): from 9 s (1 step) to 18 s (3 steps) on 16 vCPUs, summing to 73 s.", "r²SCAN+rVV10 single point with band energies, 3 runs (18 atoms, 54 k-points, bands at 30 k-points): 11 to 12 s each on 16 vCPUs, summing to 34 s.", "Together these used 29 vCPU-minutes."]}}